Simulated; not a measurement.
{"formula": "Ba8SrPd4", "space_group": "C2/m", "property": "Bader charges", "method": {"name": "r²SCAN, with Bader's analysis of the density", "program": "our DFT code", "known_error": "In our tests on over 100 crystals, our DFT code's and VASP's mean charges of an element differed by 0.01 e in the median, and by about 0.3 e at most, in perchlorates, where our DFT code's match a calculation with all the electrons."}, "notes": ["A Bader charge is not an oxidation state: in a salt it's usually smaller, and in an alloy it also counts how the atoms share the space.", "Our own script averages the atoms' charges, and gives any maximum of the density on a bond between two like atoms of a non-metal or metalloid to those atoms."], "caution": "Some of these results are doubtful; see the notes after them.", "values": {"mean_charges_e": null}, "structure": {"cell": {"a": 22.675, "b": 4.626, "c": 15.524, "beta": 131.75}, "sites": [["Ba", "4i", 0.0402, 0, 0.7361], ["Ba", "4i", 0.2933, 0, 0.9325], ["Ba", "4i", 0.3366, 0, 0.6563], ["Ba", "4i", 0.3606, 0, 0.4014], ["Sr", "2a", 0, 0, 0], ["Pd", "4i", 0.1478, 0, 0.4678], ["Pd", "4i", 0.335, 0, 0.1735]], "relaxed_in": "r²SCAN", "starting_structure": "a calculated one from the Alexandria database"}, "ground_state": {"method": "r²SCAN", "program": "our DFT code", "energy_above_hull_meV_per_atom": 22, "magnetic_order": "ferromagnetic", "kind_of_order_is_decided_in_this_method": false}, "notes_on_the_results": {"notes": ["A run for this analysis departs from the ground state's: a moment differs by 0.51 μB. So one of the two isn't converged, or they are in different states. For that reason its figures, which follow, don't count as the crystal's values.", "Bader charges, in e, as each element's mean: Ba +0.94, Sr −0.79 and Pd −1.68.", "The atoms' regions have mean volumes, in Å³, of: Ba 41.2, Sr 96.4 and Pd 45.3.", "The remaining notes are on the crystal's structure and ground state.", "The magnetic order is undecided, since no order with opposed spins was tried. DFT often gives a metal weak moments that the real one lacks, so this one's may not be real."]}, "run_times": {"this_property": ["Our DFT code, r²SCAN single point with Bader charges, 2 runs (13 atoms, 180 k-points, spin-polarised): 2.9 to 3.0 min each on 16 vCPUs (AMD EPYC)."]}}